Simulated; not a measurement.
{"step": "AlHCl* → AlH* + Cl*", "face": "RuAl(100)", "about": "Part of a network of reactions for the thermal atomic layer deposition of RuAl on itself. The slab was cut from the crystal at rev-vdW-DF2's lattice (a = 2.993 Å), and is 8.8 Å thick, with its lowest 57% of atoms held and Al outermost. In rev-vdW-DF2 it had the lowest surface energy of 8 endings of 5 low-index faces that aren't polar, each in its smallest cell, at chemical potentials midway between those of the film's equilibria with its two neighbouring solids. In rev-vdW-DF2's tests of this slab with Cl, CO and an adatom, a finer k-mesh than the energies' moved an energy of adsorption by up to 0.02 eV (0.9%), a wider cell (where the site was the same) by 0.02 eV (0.9%), and more held layers by 0.02 eV (1.2%), where the percentages are of those energies' mean size.", "method": "Plane-wave PAW DFT in our DFT code. rev-vdW-DF2 made the structures and vibrations, from starts that learned potentials proposed, and r²SCAN+rVV10, optB88-vdW and RPBE are single points on those structures. optB88-vdW is close kin to rev-vdW-DF2, so their agreement shows little, and RPBE has no dispersion, so it binds large fragments too weakly. A star marks what is adsorbed. Each fragment is alone in its cell on a clean face, where a film that grows is crowded and rough. Energies are electronic, with no zero-point energy unless they say so. The slab is Al48Ru36, with its lowest 48 atoms held, in a cell of 1.07 nm² by 25 Å, with a dipole correction. Its k-mesh is 2×2 shifted for structures and 3×3 for energies, which are extrapolated from a Gaussian smearing of 0.2 eV. Each energy had a search for lower electronic states. rev-vdW-DF2's also tested for a magnet, and the other methods have spin only where it found one. Wavenumbers are with the slab held still, so by the reduced mass the stretch of a bond to one of its atoms is too low, by up to about half where that atom is much the lighter. Reactants and products are each at their lowest found, and apart, from runs that aren't among those timed here. Atoms count as bonded within 1.22 times the sum of their covalent radii plus 0.1 Å, and hollows of different stacking aren't told apart.", "search": "The learned potential PET-MAD began 18 scans and 40 guesses with the bonds half made, and refined the lowest, which it also tried at 24 other places. Another learned potential climbed from 32 copies of the lowest tops. DFT tried 3 of the lowest paths, and a lower one may exist. Moves between sites and conformers are taken to be faster than the step. One calculator jumped between all these structures, which is the likely cause of any warning on its trajectory's energy.", "known_errors": ["Against 15 barriers of small molecules on Ru, Rh, Ir and NiAl, derived from measurements (three are those of functionals that match molecular beams, one of them RPBE), the mean absolute error was 0.41 eV (46% of the mean size) in rev-vdW-DF2, 0.50 (55%) in r²SCAN+rVV10, 0.35 (39%) in optB88-vdW and 0.16 (18%) in RPBE. On average rev-vdW-DF2 put the 7 from the gas 0.56 eV (77%) too low, the 5 splittings on the surface 0.29 eV (31%) too low and the 3 recombinations 0.28 eV (22%) too high. In rev-vdW-DF2, 29 differences between them of over 0.2 eV (0.87 on average) were 58% off, and 86% had the right sign. So rev-vdW-DF2 missed our pass mark (0.2 eV and 25%, with differences under 50% off and 85% right in sign). RPBE met it. Trends between faces are barely tested. No measured case had a halogen, a precursor or a large ligand, or was on Mo or a silicide.", "In all 26 whole reactions that were checked against tabulated enthalpies (of metal halides, carbonyls and RuO₄), all four methods put the way from the gaseous precursor to the film too far uphill, by a mean 1.6 to 1.9 eV a molecule (47% to 57% of the mean size). Their spread doesn't show this error, and how it's shared among the steps is unknown.", "A random 162 steps were searched again on PET-MAD alone, about three times as hard and from another seed. In rev-vdW-DF2 its top was over 0.1 eV lower (about 14% of a typical barrier) in 24, and that much higher in 11. Only 10 of the lower ones were converged saddles that lead to the products, and those were at most 0.5 eV lower.", "As a test of the program alone, VASP made r²SCAN+rVV10 single points on the same structures for 1099 steps of smaller fragments without spin. Its barriers differed from our DFT code's by a mean 0.004 eV (0.6% of their mean size), and by at most 0.03."], "outcome": "The top is a saddle that was converged on DFT's forces, with a negative curvature along its mode. DFT relaxations from its two sides gave the structures before and after it. Those could stop at 0.05 eV/Å, so either may be a shelf and no true minimum.", "top_above_the_reactants_eV": {"rev-vdW-DF2": 0.48, "r²SCAN+rVV10": 0.6, "optB88-vdW": 0.47, "RPBE": 0.48, "range": "0.13 eV, 26% of their mean size (0.13 eV without RPBE)"}, "reaction_energy_eV": {"rev-vdW-DF2": 0.17, "r²SCAN+rVV10": 0.29, "optB88-vdW": 0.14, "RPBE": 0.04, "range": "0.25 eV, 156% of their mean size (0.15 eV without RPBE)", "signs": "agree"}, "rates": {"about": "By transition-state theory, at kT/h over the highest in free energy of the top and the two sides, with no tunnelling, diffusion or count of equivalent paths. Where two fragments meet, a constant is per site, and is to be multiplied by both coverages. The adsorbate's atoms vibrate harmonically on a rigid slab, with imaginary modes and those under 50 cm⁻¹ raised to that, which understates the entropy of what is loosely bound.", "°C": [200, 300, 400], "forward": {"rev-vdW-DF2_zero_point_change_to_the_top_eV": -0.03, "rev-vdW-DF2_prefactor_over_the_top_at_300_°C_per_s": "4.1e+12", "log10_rate_constant_per_s": {"rev-vdW-DF2": [7.8, 8.6, 9.2], "r²SCAN+rVV10": [6.5, 7.6, 8.3], "optB88-vdW": [7.8, 8.7, 9.3], "RPBE": [7.7, 8.6, 9.2], "range": [1.3, 1.1, 1.0], "range_without_RPBE": [1.3, 1.1, 1.0]}}, "backward": {"rev-vdW-DF2_zero_point_change_to_the_top_eV": 0.0, "rev-vdW-DF2_prefactor_over_the_top_at_300_°C_per_s": "1.4e+12", "log10_rate_constant_per_s": {"rev-vdW-DF2": [8.9, 9.4, 9.8], "r²SCAN+rVV10": [8.8, 9.4, 9.8], "optB88-vdW": [8.6, 9.2, 9.7], "RPBE": [7.5, 8.3, 8.9], "range": [1.4, 1.1, 0.9], "range_without_RPBE": [0.3, 0.2, 0.1]}}}, "in_rev-vdW-DF2": {"apart": {"AlHCl*": "Al to 4 Al and 1 Ru; Cl to 1 Al; H to 1 Al", "AlH*": "Al to 4 Al; H to 1 Al", "Cl*": "Cl to 1 Al"}, "along_the_path": {"before": {"eV_against_the_top_on_the_structures_mesh": -0.49, "parting_Al1–Cl2_Å": 2.39, "bonded": "Al to 4 Al and 1 Ru; Cl to 1 Al; H to 1 Al"}, "top": {"eV_against_the_top_on_the_structures_mesh": 0.0, "parting_Al1–Cl2_Å": 3.5, "bonded": "Al to 4 Al and 1 Ru; Cl to 2 Al; H to 1 Al"}, "after": {"eV_against_the_top_on_the_structures_mesh": -0.21, "parting_Al1–Cl2_Å": 4.96, "bonded": "Al to 4 Al; Cl to 1 Al; H to 1 Al"}}, "at_the_top": {"bonds_to_the_slab_Å": {"Al1–Al(s)": [2.63, 2.75, 2.9, 3.1], "Al1–Ru(s)": [3.08], "Cl2–Al(s)": [2.39, 2.65], "H3–Al(s)": [1.76]}, "own_bonds_Å": {"Al1–H3": 1.76}, "bader_charge_e": -1.28, "bader_charges_e": {"Al1": 0.44, "Cl2": -0.86, "H3": -0.86}, "work_function_eV": {"clean": 3.36, "with_it": 4.18}, "d_band_centre_of_the_bonded_atoms_when_clean_eV": -1.24, "largest_move_of_a_slab_atom_Å": 0.15, "wavenumbers_cm-1": "50i 92 99 169 179 212 582 1189 1219", "structure_Å": "Al1 0.00 0.00 1.90; Cl2 -3.49 0.08 2.18; H3 -0.71 1.61 1.85; Ru(s) -0.34 -0.16 -1.16; Al(s) -2.47 -0.56 0.12; Al(s) 0.10 -2.25 0.08; Al(s) -0.79 1.94 0.13; Al(s) 1.87 0.22 0.06; Al(s) -4.80 1.02 0.07"}}, "run_times": ["a search for a fragment's poses with the learned potential PET-MAD (87 atoms): 142 s on 16 vCPUs (AMD EPYC).", "a search for a step's saddles with the learned potential PET-MAD (87 atoms): 361 s on 16 vCPUs (AMD EPYC).", "rev-vdW-DF2 search for a saddle and its ends in our DFT code, with the learned potential PET-MAD choosing the steps, 2 runs (87 atoms): 292 to 566 s each on 16 vCPUs (AMD EPYC).", "rev-vdW-DF2 relaxation of a slab in our DFT code (84 atoms): 28 s on 16 vCPUs (AMD EPYC).", "rev-vdW-DF2 single point on a slab in our DFT code, with a search for lower electronic states, 3 runs (84 to 87 atoms): 19 to 382 s each on 16 vCPUs (AMD EPYC).", "r²SCAN+rVV10 single point on a slab in our DFT code, with a search for lower electronic states, 2 runs (84 to 87 atoms): 89 to 148 s each on 16 vCPUs (AMD EPYC).", "optB88-vdW single point on a slab in our DFT code, with a search for lower electronic states, 2 runs (84 to 87 atoms): 42 to 57 s each on 16 vCPUs (AMD EPYC).", "RPBE single point on a slab in our DFT code, with a search for lower electronic states, 2 runs (84 to 87 atoms): 21 to 45 s each on 16 vCPUs (AMD EPYC).", "searches for saddles and their ends with a learned potential, and not DFT (87 atoms): 14 s on one shared H100.", "rev-vdW-DF2 force constants of an adsorbate by finite differences in our DFT code (87 atoms): 259 s on 16 vCPUs (AMD EPYC)."]}